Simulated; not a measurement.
{"formula": "V2O5", "space_group": "Pmmn", "property": "Seebeck coefficient against doping and temperature", "of": {"carriers": "electrons"}, "method": {"name": "Boltzmann equation at a constant relaxation time, on r²SCAN's bands with spin–orbit coupling and without rVV10", "program": "The DFT code and BoltzTraP2 26.3.1", "known_error": "In our only tests with gaps over 1 eV in r²SCAN, on three oxides and TiCoSb, whose gaps reach 2.2 eV, it fell short of all 14 measured coefficients, typically by a third. Our checks add no k-points between the lines that a note describes, so a value can occasionally be off by several times what they show, above all where many bands cross near an edge, as in a supercell."}, "notes": ["Each mass is that of one parabolic band with as many electrons and the same conductivity or Seebeck coefficient.", "The values without an axis are for grains of all orientations side by side.", "While one sign of carrier conducts, the coefficient depends on how the relaxation time changes with energy, and not on its length. The second set of values has scattering in proportion to the density of states, which in doped crystals missed measurements by more, nearly always falling short, and sometimes had the wrong sign.", "Doping only moves the Fermi level in the static crystal's bands, which is crude at 10²¹ per cm³. Phonon drag and polarons are left out, and whether the crystal can be so doped or so heated isn't calculated.", "The remaining notes are on the crystal's structure and ground state.", "In our tests on thirteen oxides of pentavalent V, the gap in r²SCAN was from 13% narrower than the measured one to 30% wider, and more often wider."], "caution": "Some of these results are doubtful; see the notes after them.", "values": {"net_doping_per_cm3": [1e+18, 1e+19, 1e+20, 1e+21], "seebeck_coefficient_microvolt_per_K": {"300 K": [-638, -440, -247, -91], "600 K": [-731, -532, -336, -154], "900 K": [-779, -581, -384, -192]}, "seebeck_coefficient_with_scattering_by_density_of_states_microvolt_per_K": {"300 K": [-584, -386, -194, -39], "600 K": [-668, -470, -273, -93], "900 K": [-720, -522, -324, -136]}, "seebeck_coefficient_by_axis_microvolt_per_K": {"a": {"300 K": [-642, -444, -252, -98], "600 K": [-739, -540, -344, -161], "900 K": [-785, -587, -389, -197]}, "b": {"300 K": [-634, -436, null, null], "600 K": [null, null, null, null], "900 K": [null, null, null, null]}, "c": {"300 K": [-630, -432, -238, -75], "600 K": [-704, -506, -309, -117], "900 K": [-739, -541, -342, -144]}}, "conductivity_over_relaxation_time_1e18_per_ohm_m_s": {"300 K": [0.0097, 0.097, 0.96, 8.3], "600 K": [0.008, 0.08, 0.79, 7.0], "900 K": [0.0064, 0.064, 0.63, 5.7]}, "conductivity_over_relaxation_time_by_axis_1e18_per_ohm_m_s": {"a": {"300 K": [0.016, 0.16, 1.6, 15], "600 K": [0.014, 0.14, 1.4, 13], "900 K": [0.012, 0.12, 1.2, 11]}, "b": {"300 K": [0.008, 0.08, null, null], "600 K": [null, null, null, null], "900 K": [null, null, null, null]}, "c": {"300 K": [0.0048, 0.048, 0.47, 3.7], "600 K": [0.0035, 0.035, 0.34, 2.7], "900 K": [0.0024, 0.024, 0.23, 1.9]}}, "undoped_seebeck_coefficient_microvolt_per_K": {"900 K": 243}, "undoped_seebeck_coefficient_with_scattering_by_density_of_states_microvolt_per_K": {"900 K": -181}, "undoped_seebeck_coefficient_by_axis_microvolt_per_K": {"a": {"900 K": -631}, "b": {"900 K": null}, "c": {"900 K": 1078}}, "undoped_conductivity_over_relaxation_time_1e18_per_ohm_m_s": {"900 K": 3.6e-05}, "undoped_conductivity_over_relaxation_time_by_axis_1e18_per_ohm_m_s": {"a": {"900 K": 3.7e-05}, "b": {"900 K": null}, "c": {"900 K": 5.1e-05}}, "undoped_carriers_of_each_sign_per_cm3": {"900 K": 2300000000000000.0}, "fermi_level_above_the_conduction_band_bottom_eV": {"300 K": [-0.13, -0.07, 0.0, 0.1], "600 K": [-0.32, -0.2, -0.07, 0.07], "900 K": [-0.53, -0.35, -0.17, 0.02]}, "conductivity_mass_in_electron_masses": {"300 K": [2.9, 2.9, 2.9, 3.4], "600 K": [3.5, 3.5, 3.6, 4.1], "900 K": [4.4, 4.4, 4.5, 4.9]}, "seebeck_mass_in_electron_masses": {"300 K": [3.1, 3.1, 3.1, 3.2], "600 K": [3.1, 3.1, 3.1, 3.2], "900 K": [3.1, 3.1, 3.0, 3.0]}, "highest_power_factor_over_relaxation_time_1e10_W_per_m_K2_s": {"300 K": 7.6, "600 K": 16, "900 K": 21}, "doping_at_that_power_factor_per_cm3": {"300 K": 4e+20, "600 K": 9e+20, "900 K": 1e+21}, "seebeck_coefficient_at_that_power_factor_microvolt_per_K": {"300 K": -139, "600 K": -165, "900 K": -192}, "gap_of_these_bands_eV": 2.05}, "structure": {"origin_choice": 2, "cell": {"a": 3.535, "b": 11.563, "c": 4.222}, "sites": [["V", "4e", 0.25, 0.1018, 0.1119], ["O", "2a", 0.25, 0.25, 0.0065], ["O", "4e", 0.25, 0.1032, 0.4853], ["O", "4e", 0.25, 0.5687, 0.9962]], "relaxed_in": "r²SCAN+rVV10", "starting_structure": "a measured one from the Crystallography Open Database"}, "ground_state": {"method": "r²SCAN+rVV10", "program": "dft", "energy_above_hull_meV_per_atom": null, "magnetic_order": "none"}, "notes_on_the_results": {"notes": ["The bands have a gap of 2.05 eV, against a gap of 2.05 eV without spin–orbit coupling.", "Within 0.3 eV of their bottom, the conduction bands have minima at Γ (one valley) and at the zone-boundary point k = (0, 0.5, 0) (one valley, 0.08 eV higher). Here k is in the reciprocal axes of the conventional cell. Valleys with a barrier of under 15 meV between them count as one. Where two bands cross, the interpolation can make the crossing look like a valley.", "The sums count the calculated bands' states within 1.2 eV of the band edges, with BoltzTraP2's limit on the Fermi function's argument (fd._FD_XMAX) set to 60. For the second set, our script finds the mean squared velocity at each energy in bins of 0.005 meV, on up to eight randomly shifted k-meshes.", "BoltzTraP2 interpolated the bands from 684 k-points that symmetry leaves distinct, and misses further points near the edges by about 1 meV. The crystal's lattice planes lie up to 11.6 Å apart, so each k-point near a band edge was put on a line of 16 across the zone, at right angles to those planes. As a check, the sums were repeated with lines of half as many, and with a Fourier series that is smoother from one line to the next, each time with other random shifts. That changes the given tables of Seebeck coefficients and conductivities by 5% or less, with a coefficient's size taken as at least 86 μV/K and at most 500. Any that it changes by over 5%, or doesn't give, is null, as is an axis's coefficient wherever its conductivity is. So is any mass or power factor that rests on one, or itself changes by over 10%, or whose best doping isn't settled.", "The undoped values hang on the gap, and the coefficient above all on the assumption that electrons and holes have the same relaxation time. At 900 K the two sets disagree even in its sign, so the bands alone don't settle it. At 900 K they hold only for a perfect crystal, since a real one's defects can outnumber so few carriers. At 300 and 600 K so few carriers cross the gap that they aren't given.", "The highest power factor is sought among the dopings of 10¹⁷ to 10²¹ per cm³ that give the coefficient the carriers' own sign, and leave the Fermi level within 0.5 eV of the gap. At 900 K it is still rising at one of those limits.", "The remaining notes are on the crystal's structure and ground state.", "The crystal's relaxation began in space group Pmn2_1 with 14 atoms in the primitive cell, and ended within 0.03 Å of the higher symmetry of space group Pmmn."]}, "run_times": {"this_property": ["r²SCAN single point, 2 runs (14 atoms): 6 s (48 k-points) and 13 s (224 k-points) on 4 vCPUs (AMD EPYC).", "r²SCAN single point with band energies (14 atoms, 48 k-points, bands at 97 k-points): 8 s on 16 vCPUs (AMD EPYC).", "r²SCAN single point with band energies, 2 runs (14 atoms, 48 k-points): 6 s (bands at 8 k-points) and 7 s (bands at 31 k-points) on 4 vCPUs (AMD EPYC).", "r²SCAN+SOC single point with band energies, 5 runs (14 atoms, 48 k-points): from 36 s (bands at 56 k-points) to 3.0 min (bands at 180 k-points) on 16 vCPUs, summing to 8.9 min.", "BoltzTraP2, band interpolation and Boltzmann transport, 3 runs (14 atoms, 12 bands): from 18 s (380 irreducible k-points) to 33 s (684 irreducible k-points) on 4 vCPUs (AMD EPYC), summing to 76 s.", "BoltzTraP2, band interpolation and search for valleys (14 atoms, 12 bands, 151 irreducible k-points): 3 s on 4 vCPUs (AMD EPYC).", "Together these used 2.5 vCPU-hours."]}}